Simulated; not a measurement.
{"formula": "Mo2SeS3", "space_group": "P-6m2", "property": "refractive index and optical absorption", "method": {"name": "r²SCAN+rVV10 by independent particles, moved to HSE06's gap, without excitons, local fields, phonons or spin–orbit coupling", "program": "dft", "known_error": "In our tests on 54 crystals with direct gaps over 1.2 eV, it missed the refractive index measured below the gap by 3% on average, while Abbe numbers were about a quarter too high, and absorption near the edge was often only half the measured."}, "notes": ["Local fields would lower the index and the absorption most for light polarised perpendicular to its layers. In our tests on four layered semiconductors, that index less the one within the layers was 0.2 to 0.6 too high, so a large birefringence may be half the real one, and a small one many times too small or of the wrong sign.", "The onsets share the error of HSE06's gap. In our tests on 150 semiconductors to which it gave 1 to 4 eV, HSE06 missed the measured gap by 0.3 eV on average, and was up to about 1 eV too narrow in ionic ones."], "caution": "Some of these results are doubtful; see the notes after them.", "values": {"refractive_index_at_long_wavelengths": 3.53, "electronic_permittivity": 12.5, "refractive_index_at_589_nm": 4.45, "refractive_index_at_589_nm_by_polarisation": {"across c": 4.94, "along c": 3.28}, "birefringence_at_long_wavelengths": 0.799, "birefringence_at_589_nm": 1.665, "abbe_number": null, "onset_of_direct_absorption_at_1_per_μm_eV": 1.92, "onset_above_band_gap_eV": 0.69, "onset_of_direct_absorption_at_10_per_μm_eV": 2.06, "direct_absorption_at_589_nm_per_μm": 11, "efficiency_of_an_ideal_solar_cell_0.5_μm_thick_by_direct_absorption_percent": 14.9}, "structure": {"cell": {"a": 3.204, "c": 25.206}, "sites": [["Mo", "1a", 0, 0, 0], ["Mo", "1b", 0, 0, 0.5], ["Mo", "2h", "1/3", "2/3", 0.2456], ["Se", "2h", "1/3", "2/3", 0.4328], ["S", "2g", 0, 0, 0.1843], ["S", "2g", 0, 0, 0.307], ["S", "2h", "1/3", "2/3", 0.0613]], "relaxed_in": "r²SCAN+rVV10", "starting_structure": "a calculated one from the Alexandria database"}, "ground_state": {"method": "r²SCAN+rVV10", "program": "dft", "energy_above_hull_meV_per_atom": 9, "magnetic_order": "none"}, "notes_on_the_results": {"notes": ["Every transition is moved up by 0.28 eV, which makes the least direct gap 1.26 eV, as in HSE06. The band gap in HSE06 is 1.23 eV, and without phonons nothing is absorbed between the two.", "The transition across r²SCAN+rVV10's least direct gap, at K, is weak: its Kane energy 2|p|²/m is 0.02 eV, as a mean over polarisations (0.02 across c and 0.00 along c). That is summed over the 3 transitions within about 0.03 eV of the lowest. The first transition at that point whose mean Kane energy is 1 eV or more lies 0.70 eV higher.", "Direct absorption that is under 1 per μm, but can still matter in a thick piece, begins at the least direct gap of 1.26 eV.", "Some polarisation reaches 1 per μm at 1.91 eV, and at 2.41 eV all of them do, a spread of 0.49 eV. By axis, it is first reached at 1.91 eV across c and 2.41 eV along c.", "Up to 8 eV, the mean ε₂, smoothed, has peaks of 20 at 3.1 eV and 14 at 5.7 eV.", "Light of 589 nm lies above the direct gap, so the index there is the real part of a complex one, which we haven't tested and which can change fast with the wavelength. The mean index rises by 0.3864 from 656 to 486 nm, for an Abbe number of 8.9, which doesn't count, since the crystal absorbs at or near those wavelengths.", "Sunlight (AM1.5G) offers 38.4 mA/cm² above the band gap of 1.23 eV, of which a film 500 nm thick on a mirror, with no reflection at its front, absorbs 17.7. With only the radiative loss of a perfect absorber with that gap, a film's efficiency would be 14.9%.", "The remaining notes are on the crystal's structure and ground state.", "The crystal's relaxation began in space group P3m1 with 12 atoms in the primitive cell, and ended within 0.03 Å of the higher symmetry of space group P-6m2.", "At its size, the gap in r²SCAN+rVV10 is typically 20 to 40% too narrow, by our tests, and can be under half the real one."]}, "run_times": {"this_property": ["HSE06 single point with band energies (12 atoms, 162 k-points, bands at 2 k-points): 70 s on 16 vCPUs (AMD EPYC).", "HSE06 single point (12 atoms, 162 k-points): 86 s on 16 vCPUs (AMD EPYC).", "r²SCAN+rVV10 single point with independent-particle optics, 2 runs (12 atoms, 242 k-points): 47 s (1 k-point for the optics, 37 empty bands) and 7.4 min (65 empty bands) on 4 vCPUs (AMD EPYC).", "Together these used 74 vCPU-minutes."]}}